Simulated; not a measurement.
{"formula": "GeO2", "crystal": "rutile GeO2", "space_group": "P4_2/mnm", "property": "how much a point defect lowers the lattice thermal conductivity", "of": {"defect": "H between the atoms", "charge": 1, "unpaired_electrons": 0, "masses_amu": {"H": 1.0}, "1e20_per_cm3_as_percent_of_the_atoms": 0.094}, "series": ["Defects between the atoms in rutile GeO2, at a charge of +1, as scatterers of heat", "H between the atoms in rutile GeO2, at each charge, as a scatterer of heat", "H between the atoms in different crystals, at a charge of +1, as a scatterer of heat"], "method": {"programs": "VASP 6.6.1 for the forces, phono3py 4.13 for three-phonon scattering and the Boltzmann equation, FourPhonon 1.3 for four-phonon scattering, and our own scripts for the sum over the three lowest branches, isotope scattering (by Tamura's formula), relaxations, force constants and T-matrix", "steps": ["The defect's spin and starting structure were taken from a separate search of ours in VASP, among several structures. By that search's energies in r²SCAN, set against HSE06's band edges, this is its stable charge for Fermi levels from 0 to 3.73 eV above the valence-band top, in a gap of 3.76 eV.", "It was relaxed in r²SCAN in supercells of 72 and 192 sites, and from r²SCAN's structure in HSE06 and in PBEsol in 72, each at that method's own lattice constants, in a uniform background charge. Its distances and stretching constants are given for the large supercell in r²SCAN, and for the small one in the other two.", "In each of those, force constants were calculated for the guest and its first neighbours, and for any far-moved or spin-bearing atoms and their neighbours, by moves of ±0.02 Å, with symmetry used for equivalent atoms. In r²SCAN's small supercell that was done for the nearest 16 atoms, out to about the second neighbours, and every method takes the outer ones' part from there. HSE06 and PBEsol take the change from the small supercell to the large one from r²SCAN. Further out, to about 8 Å, the change in the force constants comes from the defect's strain and the pure crystal's third-order constants.", "Each phonon's rate of scattering is the T-matrix's, which holds to all orders for one defect in an endless crystal (after Mingo and others, 2010). It's averaged over the defect's orientations, multiplied by the concentration, and added to the phonon's other rates. A rate that is given for a frequency is a weighted mean over the phonons within about 12% of it, each scaled to it as the fourth power (or within about 20% and as the square, for the pure crystal's). So near a sharp resonance it can be far from the rate at that very frequency. Mass and bonds interfere, so their separate parts don't add up to the whole. A resonance here is a frequency at which one scattering channel's phase shift rises through an odd multiple of π/2, where that channel scatters as strongly as it can. It may be sharp or very broad, and is counted only if the shift goes on by at least 0.1π before it falls back. The shifts are found with the crystal's spectrum smoothed over about 0.2% of its highest frequency, so a resonance that needs a sharper feature of that spectrum, such as a flat band's edge, isn't counted. In 200 tests on coarser grids of frequencies and wavevectors, 96% gave the same result within 3%. In the others the lowest resonance moved by up to 60%, or was found on only one grid.", "The pure crystal was relaxed in each method, at 0 K and with no thermal expansion. HSE06's was relaxed in r²SCAN with the hybrid's change in the forces and stress added, as found in a supercell of 72 atoms.", "Its harmonic force constants come from moving each atom by ±0.02 Å, in r²SCAN in a supercell of 192 atoms. HSE06's and PBEsol's are those, plus the method's own difference from r²SCAN in 72 atoms. Each supercell has one k-point, away from Γ, and a cutoff of 420 eV. The host's Ge has its d shell in the PAW core. The dipoles' long-range part has VASP's Born charges in PBEsol, and the electronic permittivity in r²SCAN from our DFT code. It's multiplied by 1.07 in HSE06 and 0.89 in PBEsol, as fitted to their distant force constants.", "Its third- and fourth-order constants were fitted to the forces in small, randomly shaken supercells, in r²SCAN and in PBEsol. HSE06 has no fit of its own. It takes r²SCAN's, with the third order multiplied by 0.98, the ratio of the two methods' cubic forces in one shaken supercell.", "The conductivity is the lattice's alone, with three-phonon, four-phonon and natural isotope scattering, and is a mean over directions unless one is named. Relaxation times were summed over a mesh of 5,625 wavevectors, except in the three lowest branches, which our own script summed over 6,000 distinct ones that crowd towards Γ. There the three- and four-phonon rates are interpolated, with the three-phonon ones near Γ calculated on meshes two and four times as fine. For longer waves than were calculated, both are taken to fall as the square of the frequency. What the full solution of the Boltzmann equation adds to the relaxation times' result was taken from a mesh of 1,053 wavevectors, and the tunnelling between branches was added."], "known_error": "This method missed our pass mark against measurements at 300 K. For 11 impurities that give few free carriers, r²SCAN's added thermal resistivity is typically off by a factor of 1.6, either way, where the mark was 1.5. The worst three are off by 2.5 to 3, and the conductivity itself typically by 22%. Of 21 pairs of their samples that differ clearly, 15 are in the right order. A twelfth impurity gave no result. No oxide or interstitial is in that check. It's much worse for dopants that give free carriers. For five in Si, 3C-SiC and GaN, the measured added resistivity is typically four times r²SCAN's, and can be far more, probably because the carriers' own scattering is left out. So these values aren't those of a crystal with that many free carriers. The change in the force constants is cut off beyond the nearest atoms, in every method alike. Against r²SCAN's own forces for a frozen sound wave, on ten dopants, that put the bonds' part of the scattering off by about 10% in the middle of the acoustic band, and by a typical factor of 1.5 (2.7 at worst) at the lowest frequencies tested, either way. Against published calculations of 12 defects, r²SCAN's added resistivity is within 40% for nine. For three shallow dopants it's about two to four times smaller than theirs, which we haven't explained."}, "results": {"r²SCAN": {"mean_conductivity_at_300_K_without_free_carriers_W_per_m_K": {"pure": 53.2, "1e17 per cm³": 53.2, "1e18 per cm³": 53.2, "1e19 per cm³": 52.7, "1e20 per cm³": 48.7, "1e21 per cm³": 32.3}, "defects_per_cm3_that_lower_it_by": {"a tenth": 1.2e+20, "half": "over 1e21"}, "with_1e20_defects_per_cm3": {"fall_at_300_K_percent": 8.4, "added_thermal_resistivity_at_300_K_m_K_per_kW": 1.7, "conductivity_at_300_K_with_part_of_the_scattering_W_per_m_K": {"the change of the bonds alone, as if the guest had no mass": 48.8}, "other_conductivities_W_per_m_K": {"across c, at 300 K": {"pure": 44.8, "with_defects": 41.2}, "along c, at 300 K": {"pure": 69.9, "with_defects": 63.8}, "at 200 K": {"pure": 94.8, "with_defects": 81.8}, "at 400 K": {"pure": 36.8, "with_defects": 34.6}, "at 600 K": {"pure": 22.9, "with_defects": 22.0}, "with boundaries that limit free paths to 20 nm, at 300 K": {"pure": 15.3, "with_defects": 14.4}, "with boundaries that limit free paths to 100 nm, at 300 K": {"pure": 28.5, "with_defects": 25.9}, "with boundaries that limit free paths to 1000 nm, at 300 K": {"pure": 43.2, "with_defects": 39.1}}, "below_which_half_of_the_heat_is_carried_by_relaxation_times_at_300_K": {"frequency_THz": {"pure": 4.1}, "free_path_nm": {"pure": 68}}, "mean_scattering_rates_of_phonons_at_300_K_per_ns": {"1.5 THz": {"by_the_defects": 0.12, "by_their_bonds_alone": 0.12, "in_the_pure_crystal": 12}, "2 THz": {"by_the_defects": 0.35, "by_their_bonds_alone": 0.35, "in_the_pure_crystal": 22}, "3 THz": {"by_the_defects": 2.0, "by_their_bonds_alone": 1.9, "in_the_pure_crystal": 47}, "4 THz": {"by_the_defects": 8.7, "by_their_bonds_alone": 8.6, "in_the_pure_crystal": 77}, "6 THz": {"by_the_defects": 30, "by_their_bonds_alone": 29, "in_the_pure_crystal": 200}, "8 THz": {"by_the_defects": 31, "by_their_bonds_alone": 31, "in_the_pure_crystal": 260}}}, "lowest_resonance": {"frequency_THz": 9.4}, "the_guest's_neighbours": [{"to": "1 O", "distance_Å": 0.99, "stretching_constant_eV_per_Å2": 36.7}, {"to": "1 O", "distance_Å": 1.92, "stretching_constant_eV_per_Å2": -2.0}, {"to": "2 O", "distance_Å": 2.14, "stretching_constant_eV_per_Å2": -0.4}, {"to": "1 Ge", "distance_Å": 2.27, "stretching_constant_eV_per_Å2": 3.1}, {"to": "2 O", "distance_Å": 2.28, "stretching_constant_eV_per_Å2": -0.4}, {"to": "2 Ge", "distance_Å": 2.4, "stretching_constant_eV_per_Å2": 2.5}], "principal_stiffnesses_against_moving_that_atom_alone_eV_per_Å2": {"H": [3.0, 5.8, 37.6]}}, "HSE06": {"mean_conductivity_at_300_K_without_free_carriers_W_per_m_K": {"pure": 51.7, "1e17 per cm³": 51.7, "1e18 per cm³": 51.6, "1e19 per cm³": 51.2, "1e20 per cm³": 47.6, "1e21 per cm³": 32.1}, "defects_per_cm3_that_lower_it_by": {"a tenth": 1.3e+20, "half": "over 1e21"}, "with_1e20_defects_per_cm3": {"fall_at_300_K_percent": 7.9, "added_thermal_resistivity_at_300_K_m_K_per_kW": 1.7, "conductivity_at_300_K_with_part_of_the_scattering_W_per_m_K": {"the change of the bonds alone, as if the guest had no mass": 47.6}, "other_conductivities_W_per_m_K": {"across c, at 300 K": {"pure": 43.1, "with_defects": 39.9}, "along c, at 300 K": {"pure": 68.7, "with_defects": 63.0}, "at 200 K": {"pure": 91.6, "with_defects": 79.8}, "at 400 K": {"pure": 35.8, "with_defects": 33.8}, "at 600 K": {"pure": 22.4, "with_defects": 21.6}, "with boundaries that limit free paths to 20 nm, at 300 K": {"pure": 15.3, "with_defects": 14.3}, "with boundaries that limit free paths to 100 nm, at 300 K": {"pure": 27.9, "with_defects": 25.5}, "with boundaries that limit free paths to 1000 nm, at 300 K": {"pure": 42.1, "with_defects": 38.4}}, "below_which_half_of_the_heat_is_carried_by_relaxation_times_at_300_K": {"frequency_THz": {"pure": 4.1}, "free_path_nm": {"pure": 66}}, "mean_scattering_rates_of_phonons_at_300_K_per_ns": {"1.5 THz": {"by_the_defects": 0.11, "by_their_bonds_alone": 0.11, "in_the_pure_crystal": 13}, "2 THz": {"by_the_defects": 0.33, "by_their_bonds_alone": 0.33, "in_the_pure_crystal": 22}, "3 THz": {"by_the_defects": 1.9, "by_their_bonds_alone": 1.9, "in_the_pure_crystal": 49}, "4 THz": {"by_the_defects": 8.5, "by_their_bonds_alone": 8.4, "in_the_pure_crystal": 82}, "6 THz": {"by_the_defects": 29, "by_their_bonds_alone": 28, "in_the_pure_crystal": 220}, "8 THz": {"by_the_defects": 31, "by_their_bonds_alone": 30, "in_the_pure_crystal": 270}}}, "lowest_resonance": {"frequency_THz": 9.5}, "the_guest's_neighbours": [{"to": "1 O", "distance_Å": 0.99, "stretching_constant_eV_per_Å2": 39.1}, {"to": "1 O", "distance_Å": 1.94, "stretching_constant_eV_per_Å2": -2.0}, {"to": "2 O", "distance_Å": 2.13, "stretching_constant_eV_per_Å2": -0.5}, {"to": "1 Ge", "distance_Å": 2.26, "stretching_constant_eV_per_Å2": 3.2}, {"to": "2 O", "distance_Å": 2.28, "stretching_constant_eV_per_Å2": -0.4}, {"to": "2 Ge", "distance_Å": 2.38, "stretching_constant_eV_per_Å2": 2.5}], "principal_stiffnesses_against_moving_that_atom_alone_eV_per_Å2": {"H": [3.0, 5.7, 39.8]}}, "PBEsol": {"mean_conductivity_at_300_K_without_free_carriers_W_per_m_K": {"pure": 44.9, "1e17 per cm³": 44.9, "1e18 per cm³": 44.8, "1e19 per cm³": 44.4, "1e20 per cm³": 41.1, "1e21 per cm³": 27.3}, "defects_per_cm3_that_lower_it_by": {"a tenth": 1.2e+20, "half": "over 1e21"}, "with_1e20_defects_per_cm3": {"fall_at_300_K_percent": 8.4, "added_thermal_resistivity_at_300_K_m_K_per_kW": 2.0, "conductivity_at_300_K_with_part_of_the_scattering_W_per_m_K": {"the change of the bonds alone, as if the guest had no mass": 41.1}, "other_conductivities_W_per_m_K": {"across c, at 300 K": {"pure": 37.7, "with_defects": 34.6}, "along c, at 300 K": {"pure": 59.1, "with_defects": 54.0}, "at 200 K": {"pure": 78.8, "with_defects": 68.0}, "at 400 K": {"pure": 31.2, "with_defects": 29.4}, "at 600 K": {"pure": 19.5, "with_defects": 18.8}, "with boundaries that limit free paths to 20 nm, at 300 K": {"pure": 13.9, "with_defects": 13.1}, "with boundaries that limit free paths to 100 nm, at 300 K": {"pure": 25.1, "with_defects": 22.9}, "with boundaries that limit free paths to 1000 nm, at 300 K": {"pure": 37.1, "with_defects": 33.6}}, "below_which_half_of_the_heat_is_carried_by_relaxation_times_at_300_K": {"frequency_THz": {"pure": 4.0}, "free_path_nm": {"pure": 59}}, "mean_scattering_rates_of_phonons_at_300_K_per_ns": {"1.5 THz": {"by_the_defects": 0.17, "by_their_bonds_alone": 0.17, "in_the_pure_crystal": 17}, "2 THz": {"by_the_defects": 0.47, "by_their_bonds_alone": 0.47, "in_the_pure_crystal": 29}, "3 THz": {"by_the_defects": 2.4, "by_their_bonds_alone": 2.4, "in_the_pure_crystal": 55}, "4 THz": {"by_the_defects": 11, "by_their_bonds_alone": 11, "in_the_pure_crystal": 94}, "6 THz": {"by_the_defects": 32, "by_their_bonds_alone": 31, "in_the_pure_crystal": 220}, "8 THz": {"by_the_defects": 30, "by_their_bonds_alone": 30, "in_the_pure_crystal": 240}}}, "lowest_resonance": "none up to 11 THz, below which over 90% of the pure crystal's heat is carried", "the_guest's_neighbours": [{"to": "1 O", "distance_Å": 1.02, "stretching_constant_eV_per_Å2": 30.8}, {"to": "1 O", "distance_Å": 1.87, "stretching_constant_eV_per_Å2": -2.4}, {"to": "2 O", "distance_Å": 2.15, "stretching_constant_eV_per_Å2": -0.5}, {"to": "1 Ge", "distance_Å": 2.29, "stretching_constant_eV_per_Å2": 3.0}, {"to": "2 O", "distance_Å": 2.3, "stretching_constant_eV_per_Å2": -0.4}, {"to": "2 Ge", "distance_Å": 2.43, "stretching_constant_eV_per_Å2": 2.4}], "principal_stiffnesses_against_moving_that_atom_alone_eV_per_Å2": {"H": [2.9, 5.4, 30.9]}}}, "agreement": "At 300 K, 1e20 of these defects per cm³ lower the mean conductivity by 8.4% in r²SCAN, 7.9% in HSE06 and 8.4% in PBEsol. So the methods roughly agree on the added resistivity, whose largest value is 1.24 times the smallest. The lowest resonance is at 9.4 THz in r²SCAN and 9.5 THz in HSE06, but PBEsol has none in the range that was searched.", "structure": {"host": {"cell_in_Å": {"r²SCAN": {"a": 4.421, "c": 2.888}, "HSE06": {"a": 4.417, "c": 2.879}, "PBEsol": {"a": 4.449, "c": 2.909}}, "sites_in_r²SCAN": [["Ge", "2a", 0.0, 0.0, 0.0], ["O", "4f", 0.3057, 0.3057, 0.0]], "starting_structure": "a measured one from the Crystallography Open Database"}, "the_guest's_place_in_r²SCAN_as_fractions_of_the_cell": [0.093, 0.467, 0.0], "nearby_atoms_in_r²SCAN_in_Å_from_the_guest_with_x_along_a_and_y_in_the_plane_of_a_and_b": [["H", 0.0, 0.0, 0.0], ["O", 0.79, -0.61, 0.0], ["O", -1.67, 0.95, 0.0], ["O", 0.47, 1.51, -1.44], ["O", 0.47, 1.51, 1.44], ["Ge", -0.49, -2.21, 0.0], ["O", -1.27, -1.24, -1.43], ["O", -1.27, -1.24, 1.43], ["Ge", 1.85, 0.2, -1.5], ["Ge", 1.86, 0.2, 1.5], ["Ge", -0.41, 2.43, 0.0], ["O", 2.65, 0.99, 0.0], ["Ge", -2.62, 0.14, -1.45], ["Ge", -2.62, 0.14, 1.45], ["O", 0.94, -0.69, -2.88], ["O", 0.94, -0.69, 2.88]]}, "notes": {"on all the methods": ["These values are for this defect alone, spread at random, with no clusters or precipitates. The higher concentrations may be far more than the crystal can dissolve.", "A charged defect comes with free carriers or with other defects that balance its charge, and their own scattering is left out, as is any heat that carriers conduct. For a shallow dopant, the free carriers can scatter more than the dopant does.", "The charge's pull on the ions is included only within the supercell. In 16 tests in r²SCAN, carrying it on to 11 Å by Coulomb's law typically raised the added resistivity by about 10% (from −4 to +21%), so it's probably a little low here, unless other charges screen that pull. The rates at the lowest frequencies typically rose by half, and at most nearly threefold, while some others fell. In 56 more tests it moved the lowest resonance by over 10% in about a tenth, and at most by a factor of two.", "Spin–orbit coupling is left out.", "In r²SCAN, the added resistivity at 1e20 per cm³ changes by 1.3% without the finest mesh of wavevectors, by relaxation times, and by 0.74% if the second neighbours' own force constants come from the strain alone.", "The pure crystal's own force constants and scattering rates were calculated once beforehand, in 280 core-hours, which the runs below leave out.", "VASP prints its BRMIX warning once in a charged cell's first, rough run, since that starts from neutral atoms' density. That one is harmless."]}, "run_times": ["r²SCAN relaxation in VASP (73 atoms): 519 s on 16 vCPUs (AMD EPYC).", "r²SCAN force constants in VASP, 2 runs (73 atoms): 565 to 2,016 s each on 16 vCPUs (AMD EPYC, Intel Xeon).", "the change in the force constants, and the supercell's stability, 4 runs: 2 s each on 4 vCPUs (AMD EPYC).", "r²SCAN relaxation in VASP (193 atoms): 1,769 s on 32 vCPUs (AMD EPYC).", "r²SCAN force constants in VASP, 8 runs (193 atoms): 1,108 to 2,033 s each on 32 vCPUs (AMD EPYC, Intel Xeon).", "the T-matrix, and the Boltzmann equation in phono3py, 3 runs: 270 to 410 s each on 16 vCPUs (AMD EPYC, Intel Xeon).", "the scattering's phase shifts, for any resonances, 3 runs: 66 to 75 s each on 16 vCPUs (AMD EPYC).", "HSE06 relaxation in VASP (73 atoms): 448 s on 16 vCPUs (AMD EPYC).", "HSE06 force constants in VASP, 3 runs (73 atoms): 2,524 to 3,450 s each on 16 vCPUs (AMD EPYC, Intel Xeon).", "PBEsol relaxation in VASP (73 atoms): 91 s on 16 vCPUs (AMD EPYC).", "PBEsol force constants in VASP (73 atoms): 1,037 s on 16 vCPUs (Intel Xeon)."]}